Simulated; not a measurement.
{"formula": "Bi3Mg2Sb3O14", "space_group": "R-3m", "property": "refractive index and optical absorption", "method": {"name": "r²SCAN with spin–orbit coupling, by independent particles, with the shift that would give HSE06's gap without the coupling, and without excitons, local fields or phonons", "program": "dft", "known_error": "In our tests it missed 15 measured gaps of compounds of Tl, Pb or Bi by 0.4 eV on average, mostly too low, and eight refractive indices were 4% too high."}, "notes": ["Each transition is smeared by 0.1 eV, which limits how well an onset is placed.", "The remaining notes are on the crystal's structure and ground state.", "With spin–orbit coupling a gap in r²SCAN is usually too narrow, so it needn't be nearer the real one than the gap without."], "values": {"refractive_index_at_long_wavelengths": 2.19, "electronic_permittivity": 4.78, "refractive_index_at_589_nm": 2.27, "refractive_index_at_589_nm_by_polarisation": {"across c": 2.27, "along c": 2.25}, "birefringence_at_long_wavelengths": 0.013, "birefringence_at_589_nm": 0.02, "abbe_number": 20, "onset_of_direct_absorption_at_1_per_μm_eV": 3.92, "onset_above_band_gap_eV": 0.37, "onset_of_direct_absorption_at_10_per_μm_eV": 4.24, "direct_absorption_at_589_nm_per_μm": 0, "efficiency_of_an_ideal_solar_cell_0.5_μm_thick_by_direct_absorption_percent": 0.2}, "structure": {"cell": {"a": 7.404, "c": 17.713}, "sites": [["Bi", "9d", 0.5, 0, 0.5], ["Mg", "3a", 0, 0, 0], ["Mg", "3b", 0, 0, 0.5], ["Sb", "9e", 0.5, 0, 0], ["O", "6c", 0, 0, 0.1113], ["O", "18h", 0.1345, 0.8655, 0.6866], ["O", "18h", 0.1426, 0.8574, 0.4419]], "relaxed_in": "r²SCAN", "starting_structure": "a guess, made by putting other elements into another crystal's structure, and relaxing or resizing it with learned potentials"}, "ground_state": {"method": "r²SCAN", "program": "dft", "energy_above_hull_meV_per_atom": 7, "magnetic_order": "none"}, "notes_on_the_results": {"notes": ["Every transition is moved up by 0.76 eV, which without the coupling would make the least direct gap 4.18 eV, as in HSE06. The coupling narrows r²SCAN's least direct gap by 0.49 eV, to 2.94 eV, which the shift makes 3.69 eV. It narrows r²SCAN's band gap by 0.49 eV, and the same change turns the 4.04 eV in HSE06 into 3.55 eV.", "Some polarisation reaches 1 per μm at 3.84 eV, and at 4.06 eV all of them do, a spread of 0.22 eV. By axis, it is first reached at 3.84 eV across c and 4.06 eV along c.", "Up to 11 eV, the mean ε₂, smoothed, has peaks of 5.8 at 4.6 eV, 6.0 at 6.2 eV and 5.1 at 7.6 eV.", "Without the coupling, by the same functional and shift, absorption would reach 1 per μm at 4.59 eV, which is 0.55 eV above its band gap of 4.04 eV; the spread between polarisations would be 0.13 eV; the index at 589 nm would be 2.20; the Abbe number would be 25.8; a film's efficiency would be 0.0%.", "The remaining notes are on the crystal's structure and ground state.", "Without spin–orbit coupling, a wide gap in r²SCAN of an oxide of Bi is typically within about 10% of the measured edge of absorption."]}, "run_times": {"this_property": ["r²SCAN single point (22 atoms, 50 k-points): 10 s on 4 vCPUs (AMD EPYC).", "HSE06 single point with band energies (22 atoms, 3×3×3 k-mesh, bands at 3 k-points): 22 s on 16 vCPUs (AMD EPYC).", "r²SCAN+SOC single point with band energies (22 atoms, 50 k-points, with a search for the band edges over many further k-points): 15 s on 16 vCPUs (AMD EPYC).", "r²SCAN+SOC single point with independent-particle optics (22 atoms, 50 k-points, 3,200-point k-mesh for the optics, 126 empty bands): 38 min on 32 vCPUs (AMD EPYC).", "r²SCAN single point with independent-particle optics (22 atoms, 50 k-points, 3,200-point k-mesh for the optics, 63 empty bands): 2.7 min on 16 vCPUs (AMD EPYC).", "r²SCAN single point with independent-particle optics (22 atoms, 4×4×4 k-mesh, 63 empty bands): 7.5 min on 4 vCPUs (AMD EPYC).", "Together these used 21 vCPU-hours."]}}